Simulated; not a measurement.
{"formula": "MnFe2O4", "space_group": "Fd-3m", "property": "refractive index and optical absorption", "method": {"name": "r²SCAN+U by independent particles, moved to HSE06's gap, without excitons, local fields, phonons or spin–orbit coupling", "program": "dft", "known_error": "We have no test on magnets, and in our tests on 54 other crystals with direct gaps over 1.2 eV, it missed the refractive index measured below the gap by 3% on average."}, "notes": ["In a magnet one shift for all transitions is crude, and those within an ion's own shell, which colour many such crystals, are missing.", "The onsets share the error of HSE06's gap. In our tests on 44 magnetic insulators of 3d metals, HSE06 missed the measured gap, mostly an edge of absorption, by 0.7 eV on average, and was usually too wide.", "The remaining notes are on the crystal's structure and ground state.", "In our tests on oxides, the gap in r²SCAN with a U missed measured ones by 0.5 eV on average, and was about as often too wide as too narrow.", "r²SCAN+U can choose the wrong magnetic order, or give one to a crystal that really has none."], "caution": "Some of these results are doubtful; see the notes after them.", "values": {"refractive_index_at_long_wavelengths": 2.31, "electronic_permittivity": 5.35, "refractive_index_at_589_nm": 2.58, "abbe_number": null, "onset_of_direct_absorption_at_1_per_μm_eV": 2.2, "onset_above_band_gap_eV": 0.57, "onset_of_direct_absorption_at_10_per_μm_eV": 2.72, "direct_absorption_at_589_nm_per_μm": 0.51, "efficiency_of_an_ideal_solar_cell_0.5_μm_thick_by_direct_absorption_percent": 17.0}, "measured": ["Measured: refractive index 2.3 (jacobsite, at 589 nm)."], "structure": {"origin_choice": 2, "cell": {"a": 8.532}, "sites": [["Mn", "8a", 0.125, 0.125, 0.125], ["Fe", "16d", 0.5, 0.5, 0.5], ["O", "32e", 0.2613, 0.2613, 0.2613]], "relaxed_in": "r²SCAN+U (U = 1.7 eV on Mn and 2.5 eV on Fe)", "starting_structure": "a calculated one from the Materials Project"}, "ground_state": {"method": "r²SCAN+U", "program": "dft", "energy_above_hull_meV_per_atom": 0, "magnetic_order": "ferrimagnetic"}, "notes_on_the_results": {"notes": ["Every transition is moved up by 0.60 eV, which makes the least direct gap 1.63 eV, as in HSE06. That is also its band gap.", "The transition across r²SCAN+U's least direct gap, at Γ, is weak: its Kane energy 2|p|²/m is 0.03 eV, as a mean over polarisations. Several states lie at each end, and the Kane energy is summed over those at one end. The first transition at that point whose mean Kane energy is 1 eV or more lies 0.72 eV higher.", "Direct absorption that is under 1 per μm, but can still matter in a thick piece, begins at the least direct gap of 1.63 eV.", "Up to 9 eV, the mean ε₂, smoothed, has peaks of 4.7 at 3.6 eV, 6.3 at 4.4 eV, 4.0 at 5.5 eV and 5.3 at 6.6 eV.", "Light of 589 nm lies above the direct gap, so the index there is the real part of a complex one, which we haven't tested and which can change fast with the wavelength. The index rises by 0.2179 from 656 to 486 nm, for an Abbe number of 7.3, which doesn't count, since the crystal absorbs at or near those wavelengths.", "Sunlight (AM1.5G) offers 24.6 mA/cm² above the band gap of 1.63 eV, of which a film 500 nm thick on a mirror, with no reflection at its front, absorbs 14.1. With only the radiative loss of a perfect absorber with that gap, a film's efficiency would be 17.0%."]}, "run_times": {"this_property": ["HSE06 single point (14 atoms, 4×4×4 k-mesh, spin-polarised): 25 s on 16 vCPUs (AMD EPYC).", "r²SCAN+U single point with independent-particle optics, 2 runs (14 atoms, 6×6×6 k-mesh, spin-polarised): 14 s (1 k-point for the optics, 48 empty bands) and 5.9 min (67 empty bands) on 4 vCPUs (AMD EPYC).", "Together these used 31 vCPU-minutes."]}}